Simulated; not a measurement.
{"film": "Mo", "face": "Mo(110)", "precursor": "MoOCl3", "co_reactants": ["O2", "H2"], "about": "A calculated cycle of thermal atomic layer deposition (ALD), in growth on one face of the film itself, so it says nothing of nucleation on another material. Its values are calculated, and use a measurement only where they say so. The precursor and the process may never have been tried, and volatility wasn't calculated. * marks an adsorbed species, (g) a gas and (s) a solid. Formulas show which atoms are joined, and no multiple bonds.", "caveat": "In rev-vdW-DF2's tests of this slab with Cl, CO and an adatom, a finer k-mesh than the energies' moved an energy of adsorption by up to 0.03 eV (1.5%), a wider cell (where the site was the same) by 0.02 eV (0.8%), and more held layers by 0.02 eV (0.9%), where the percentages are of those energies' mean size.", "series": ["Thermal ALD on Mo(110) with O2 and then H2, in which the metal's precursor changes", "Thermal ALD on Mo(110) from MoOCl3, in which the co-reactant changes", "Thermal ALD from MoOCl3 and O2 and then H2, in which the film or its face changes"], "conditions": "MoOCl3 at 10 Pa for 2 s, then O2 at 100 Pa for 10 s, then H2 at 100 Pa for 10 s, each followed by 5 s in vacuum. Single MoOCl3 units are in equilibrium with larger molecules, which are taken to land as such units with no barrier.", "method": {"slab": "The slab was cut from the crystal at rev-vdW-DF2's lattice (a = 3.149 Å), and is 6.7 Å thick, with its lowest 50% of atoms held.", "dft": "Plane-wave PAW DFT in our DFT code. Each adsorbed fragment and each step was calculated alone on a slab about 11 to 14 Å wide. Learned potentials proposed poses and paths, and rev-vdW-DF2 gave the structures and the adsorbates' harmonic vibrations. r²SCAN+rVV10, optB88-vdW and RPBE are single points on those. optB88-vdW is close kin to rev-vdW-DF2, so their agreement shows little. RPBE has no dispersion, and can leave a molecule unbound on those structures, which acts as a false barrier to its landing, so its kinetics means little for bulky precursors.", "network": "The steps were listed by rule: the loss of each ligand, the scissions of small fragments, chosen transfers of H and of ligands, and the ways to volatile products. A step outside that list may be faster. A metal complex or silane that any of our cycles doses is taken only in the pose in which it lands, even where a step makes it on the face. Some have a form that is lower by 0.2 to about 2 eV, so such a step can be far too slow.", "rates": "Harmonic transition-state theory, on the adsorbates' own modes less a saddle's lowest, with those under 50 cm⁻¹ raised to that, and ideal gases with their full entropy. There's no tunnelling, and equivalent paths count once. Diffusion and a molecule's landing in its adsorbed state are assumed to have no barrier. An atom joins or leaves a solid, with no barrier, as a bare adatom. On a flat face a lone one usually lies well above the solid, so the last ligand may leave more easily at a real step or island. A metal atom can also do so with one of the face's O, as at a kink, and in a further run with one halogen. Either can give etching, which may or may not be real. Where DFT's layers of a compound film's own elements, or of Al or Zn, gather into islands, atoms also pass straight between those and the solids, which can speed etching as well as growth, though a step's values are a lone adatom's. Other atoms first have to leave theirs.", "simulation": "Our own mean-field rate equations, with 15 sites a nm² and nothing fitted to measurements, ran from the clean face for up to 100 cycles. Residues can go on building up for thousands, so even a growth that isn't marked as still changing may later fall, or stop. By-products never return, one with a metal, Si or B but no C or H leaves no faster than its vapour pressure in that functional allows (where it isn't also a reactant, and the calculated solids and 100 Pa of O2 can make it up; RPBE's is often many powers of ten above the others', and can give false etching), and the face keeps its structure. In a cycle, residues stay on top and block the face, and a solid that their chemical potentials favour is only noted. The precursor was also run by itself, on the steps that all its cycles on this face share, and once more with its metal's carbides, nitrides, oxides and phosphides free to grow and one atomic layer of the film within reach. Any carbon of its own can also become graphite, with no barrier, in a third such run, and in no other. In those three its own O, and its N except on a nitride, are crowded as its other fragments are. No other solid has a surface of its own, so the model can miss the growth of an oxide that ends a real window. The cycles ended sooner only where they repeated exactly, or were very slow to integrate. Any others are marked as still changing if their deposit varied by over 5% plus 0.005 atoms a nm² in the last 30, unless they swing. A swing's mean can depend on the time steps. Bare foreign adatoms that are under 1e-20 a site name no solid, unless the face also holds islands of them, or bare carbon chains.", "crowding": "A fragment's binding weakens as in DFT's layers of it, or of one with the same two or more atoms other than H, and steeply beyond the densest, which a small cell can make too sharp for a large ligand. Any other, and NH3, is raised by the layer's spreading pressure times its van der Waals footprint, and if it's volatile by at most its binding. Any attraction in DFT's layers is left out, unless single atoms gather into islands. A gas with a calculated vapour pressure counts as volatile above 1e-4 Pa, a sharp switch that can itself start or stop the growth. Only this cycle's own layers lend their curves, so another cycle on this face may crowd the same fragment differently. A molecule that may lie on top of the layer takes almost no room, so one that evaporates slowly can pile up past a layer. A metal complex's saddle is raised as its reactants are, and any other by the mean of its two sides. There are no hydrogen bonds between unlike species, so NH3 and H2O are hindered too much. In 5678 of our rev-vdW-DF2 calculations of a fragment or a saddle in a layer of another, made after this rule was chosen, the mean rise was 0.52 eV, and 0.80 eV by this rule, whose mean error was 0.50 eV (77% of the rises' mean size). 40% of those layers were of O, CO, Cl or F, and 75% on pure metals. A full layer can jam, since a step's products need their whole size in it, which can give a false lack of growth. Growth can be very sensitive to those sizes: making one residue 7% smaller cut one cycle's a hundredfold, and giving fragments that differ only in H their own sizes, in place of one, moved some onsets by over 200 K, in several functionals alike. The model also assumes that H crowds only H, that bare metal atoms crowd only each other, that a co-reactant's own O, N, halogen, Si, B, Al or Zn species crowd only each other (but for O beside a halide or oxide precursor), and that all the rest crowd each other. In DFT's layers those groups do crowd each other. The assumption stands in for a real layer's defects and for reactions on top of it, so the groups' amounts can add up to more than a real face holds. One further run has a single group."}, "checks_against_measurements": ["This model missed our pass mark against published processes (70% of each outcome right, and temperatures within 50 K, better than guessing their median and 75% in order). So did an earlier version, whose cases guided its changes. It ran at its own doses, on flat faces, and is fitted to no case, but wasn't built blind to any. Growth counted, self-limited or not, at any temperature that the paper tried, unless one foreign solid stayed favoured. The figures are rev-vdW-DF2's. Its new cases are too few for a pass. Of 6 processes that grew the metal, it grew it in 3, but all of those are just old cases with one more dose. In 6 that grew an oxide or a nitride, it grew no metal, but nothing else either. For 7 precursors, its temperatures of decomposition were a mean 219 K from the published ones (42% of the absolute temperature; +162 K with its sign), or 120 K (23%; +40 K) if their carbon can become graphite, against 85 K for guessing their median. Many of the published ones are only upper bounds, and one is disputed. On the old cases, which are no test of the changes, it grew the metal in 19 of the 24 that did (RPBE in 4, and rev-vdW-DF2 in 2 if every adsorbate crowds every other), and wrongly in 3 of the 11 that didn't. It was off by 78 K (16%; +58 K) in 18 lowest reported temperatures of growth, against 47 K for guessing, and by 267 K (50%; +255 K) in 8 of decomposition, or 126 K (24%; +37 K) with graphite, against 86 K. Temperatures outside 50 to 650 °C count as those ends, and without graphite 9 of the 15 precursors didn't decompose below 650 °C. Most of the processes that grew the metal burn the ligands of Ru, Rh or Ir, and none confirms the model's growth from a chloride, or of a silicide or an aluminide.", "Against the tabulated enthalpies of 26 whole reactions of 12 precursors (halides, carbonyls and RuO₄), for each molecule of precursor, the mean absolute error was 1.57 eV (47% of the mean size) in rev-vdW-DF2, 1.59 (47%) in r²SCAN+rVV10, 1.94 (57%) in optB88-vdW and 1.76 (52%) in RPBE. Every one was too far uphill in every method, so the methods' spread doesn't show this error. VASP repeated three of them in all but RPBE, and was a further 0.05 to 0.36 eV uphill (2% to 13% of the error). In rev-vdW-DF2, 93 differences between them of over 0.3 eV (5.1 on average) were 15% off, and 95% had the right sign. So rev-vdW-DF2 missed our pass mark (0.5 eV and 15%). For 3 that burn two precursors' ligands, the mean absolute error was 5.53 eV (8.9% of the mean size) in rev-vdW-DF2, 4.46 (7.1%) in r²SCAN+rVV10, 5.67 (9.1%) in optB88-vdW and 4.88 (7.8%) in RPBE. So rev-vdW-DF2 missed our pass mark (the same).", "Against 15 barriers of small molecules on Ru, Rh, Ir and NiAl, derived from measurements (three are those of functionals that match molecular beams, one of them RPBE), the mean absolute error was 0.41 eV (46% of the mean size) in rev-vdW-DF2, 0.50 (55%) in r²SCAN+rVV10, 0.35 (39%) in optB88-vdW and 0.16 (18%) in RPBE. On average rev-vdW-DF2 put the 7 from the gas 0.56 eV (77%) too low, the 5 splittings on the surface 0.29 eV (31%) too low and the 3 recombinations 0.28 eV (22%) too high. In rev-vdW-DF2, 29 differences between them of over 0.2 eV (0.87 on average) were 58% off, and 86% had the right sign. So rev-vdW-DF2 missed our pass mark (0.2 eV and 25%, with differences under 50% off and 85% right in sign). RPBE met it. Trends between faces are barely tested. No measured case had a halogen, a precursor or a large ligand, or was on Mo or a silicide.", "Against 9 binding energies of H, O and small molecules on Ru, Rh and Ir, derived from measurements, the mean absolute error was 0.33 eV (29% of the mean size) in rev-vdW-DF2, 0.49 (43%) in r²SCAN+rVV10, 0.33 (29%) in optB88-vdW and 0.29 (25%) in RPBE. In rev-vdW-DF2, all of them were too strong. RPBE's error is mostly that of NH₃ and two alkanes, which it binds too weakly or not at all. In rev-vdW-DF2, 7 differences between them of over 0.2 eV (0.61 on average) were 25% off, and 100% had the right sign. So rev-vdW-DF2 missed our pass mark (0.2 eV and 25%, with differences under 50% off and 85% right in sign). Trends between faces are barely tested. No measured case had a halogen, a precursor or a large ligand, or was on Mo or a compound."], "this_network": {"fragments": 25, "steps": {"with a saddle": 28, "with no saddle on their lowest proposed path": 3, "with an estimated top": 3, "dropped, since a fragment of theirs falls apart by itself": 4, "left out for want of a value": 1}, "layers": 4, "left_out": ["MoCl* + H* → Mo* + HCl*"]}, "how_steps_are_given": "Each functional's list is the reaction energy and the barrier (electronic, in eV), and log10 of the rate constant per second at 200, 300 and 400 °C. All are for the bare face, and count from reactants that lie apart, so crowding changes them. A rate is the constant times each reactant's coverage, and a landing's is for one site at its dose's pressure. The bonds and the prefactor are rev-vdW-DF2's, and the prefactor goes with the electronic barrier at 300 °C. The lists of fastest steps rank only scissions, chosen transfers and desorption, and not additions or most other reverse steps, which may be faster.", "cycle": {"simulation": "rev-vdW-DF2's at 400 °C", "outcome": "no growth of Mo, with solid MoO2 favoured", "route": "A closed route for one unit of film, which doesn't run at any useful rate. It's pieced together from the commonest steps in any of that simulation's cycles, with a preference for taking up a co-reactant and for ordinary by-products. On balance this route takes up no O2.", "net": {"reaction": "MoOCl3(g) + 3/2 H2(g) → Mo(s) + 1/2 O2(g) + 3 HCl(g)", "electronic energy, and free energy at 200, 300 and 400 °C with each gas at 1 bar, in eV": {"rev-vdW-DF2": [2.85, 2.34, 2.23, 2.13], "r²SCAN+rVV10": [2.96, 2.45, 2.34, 2.24], "optB88-vdW": [3.14, 2.63, 2.53, 2.42], "RPBE": [3.01, 2.5, 2.39, 2.29]}, "agreement": "The functionals agree on the sign at 300 °C, where they differ by up to 0.30 eV, or 13% of its mean size.", "by_other_methods": {"about": "Enthalpy at 298 K, partly from measurement. The gases and the solid's free atoms are in each method, in Gaussians, with rev-vdW-DF2's vibrations. The atoms condense by their elements' measured enthalpies of sublimation (CRC Handbook, 2000), and a compound forms from its elements in rev-vdW-DF2. It has no spin–orbit coupling, whose lowering of a heavy atom would put deposition further downhill. No rate or simulation uses it. Against the tabulated enthalpies of 12 reductions of gaseous halides and oxides by H₂, the mean absolute error was 0.46 eV (20% of the mean size) in ωB97M-V, 0.55 (23%) in ωB97M(2) and 0.35 (15%) in CCSD(T). So ωB97M-V missed our pass mark (0.5 eV and 15%). On the 26 reactions by which the slabs' methods were checked, the mean absolute error was 0.72 eV (21% of the mean size) in ωB97M-V, 0.85 (25%) in ωB97M(2) and 0.32 (9.4%) in CCSD(T). On the 3 that burn ligands, the mean absolute error was 1.68 eV (2.7% of the mean size) in ωB97M-V, 1.68 (2.7%) in ωB97M(2) and 0.32 (2.1%) in CCSD(T) (on the 1 that gave a value). No scored case had Rh or Ir.", "enthalpy_at_25_°C_eV": {"CCSD(T)": 1.81, "ωB97M-V": 1.56, "ωB97M(2)": 2.16}}}, "doses": [{"dose": "MoOCl3", "sum": "MoOCl3(g) + 3 H* → Mo(s) + 3 HCl(g) + O*", "steps": [{"step": "MoOCl3(g) → MoOCl3*", "rev-vdW-DF2": [-5.36, 0.0, 3.7, 3.7, 3.7], "r²SCAN+rVV10": [-5.81, 0.0, 3.7, 3.7, 3.7], "optB88-vdW": [-5.28, 0.0, 3.7, 3.7, 3.7], "RPBE": [-3.18, 0.0, 3.7, 3.7, 3.7]}, {"step": "MoOCl3* → MoOCl2* + Cl*, with no saddle by assumption", "note": "Many starts of MoOCl3* fell apart as they relaxed on the learned potential PET-MAD, so the simulation lets it split and rejoin with no saddle, beside any path that has one. DFT didn't test that.", "reaction_energy_eV": {"rev-vdW-DF2": -0.36, "r²SCAN+rVV10": -0.29, "optB88-vdW": -0.4, "RPBE": -0.56}}, {"step": "MoOCl2* → MoCl2* + O*", "rev-vdW-DF2": [-0.74, 0.19, 10.3, 10.6, 10.9], "r²SCAN+rVV10": [-0.73, 0.15, 10.7, 11.0, 11.2], "optB88-vdW": [-0.75, 0.19, 10.3, 10.6, 10.9], "RPBE": [-0.85, 0.04, 11.9, 11.9, 12.0], "bonds_at_the_saddle": "Mo–O 2.53 Å", "log10_prefactor": 12.3}, {"step": "MoCl2* → MoCl* + Cl*", "rev-vdW-DF2": [0.04, 0.38, 8.8, 9.5, 10.0], "r²SCAN+rVV10": [-0.01, 0.35, 9.1, 9.8, 10.2], "optB88-vdW": [0.06, 0.4, 8.6, 9.3, 9.9], "RPBE": [0.11, 0.49, 7.7, 8.6, 9.2], "bonds_at_the_saddle": "Mo–Cl 2.88 Å", "log10_prefactor": 12.8}, {"step": "MoCl* → Mo* + Cl*", "rev-vdW-DF2": [-0.3, 0.09, 11.7, 11.9, 12.0], "r²SCAN+rVV10": [-0.32, 0.08, 11.8, 12.0, 12.1], "optB88-vdW": [-0.28, 0.09, 11.7, 11.9, 12.0], "RPBE": [-0.19, 0.14, 11.2, 11.5, 11.6], "bonds_at_the_saddle": "Mo–Cl 2.72 Å", "log10_prefactor": 12.7}, {"step": "Mo* → Mo(s)", "reaction_energy_eV": {"rev-vdW-DF2": -1.12, "r²SCAN+rVV10": -1.18, "optB88-vdW": -1.03, "RPBE": -0.99}}, {"step": "H* + O* → OH*", "times": "3", "rev-vdW-DF2": [1.12, 1.76, -4.9, -1.6, 0.7], "r²SCAN+rVV10": [1.17, 1.86, -5.9, -2.5, 0.0], "optB88-vdW": [1.12, 1.82, -5.4, -2.1, 0.3], "RPBE": [1.11, 1.74, -4.6, -1.4, 0.8], "bonds_at_the_saddle": "O–H 1.16 Å", "log10_prefactor": 13.9}, {"step": "Cl* + OH* → HCl* + O*", "times": "3", "note": "Its lowest proposed path had no saddle. Any further barrier is the height of a pose on that path over the lowest one.", "rev-vdW-DF2": [1.37, 1.37, 1.0, 3.4, 5.0], "r²SCAN+rVV10": [1.51, 1.51, -0.5, 2.2, 4.0], "optB88-vdW": [1.35, 1.35, 1.2, 3.6, 5.2], "RPBE": [1.16, 1.16, 2.9, 4.9, 6.3], "log10_prefactor": 15.4}, {"step": "HCl* → HCl(g)", "times": "3", "rev-vdW-DF2": [0.36, 0.36, 10.5, 11.1, 11.4], "r²SCAN+rVV10": [0.43, 0.43, 9.8, 10.4, 10.9], "optB88-vdW": [0.37, 0.37, 10.4, 11.0, 11.3], "RPBE": [-0.06, 0.0, 13.0, 13.1, 13.1], "log10_prefactor": 14.2}]}, {"dose": "O2", "sum": "O* → 1/2 O2(g)", "steps": [{"step": "2 O* → O2*, with no saddle by assumption", "times": "1/2", "note": "Many starts of O2* fell apart as they relaxed on the learned potential PET-MAD, so the simulation lets it split and rejoin with no saddle, beside any path that has one. DFT didn't test that.", "reaction_energy_eV": {"rev-vdW-DF2": 6.85, "r²SCAN+rVV10": 7.38, "optB88-vdW": 6.89, "RPBE": 6.29}}, {"step": "O2* → O2(g)", "times": "1/2", "rev-vdW-DF2": [1.65, 1.65, -1.2, 1.7, 3.7], "r²SCAN+rVV10": [1.42, 1.42, 1.2, 3.7, 5.4], "optB88-vdW": [1.7, 1.7, -1.8, 1.2, 3.3], "RPBE": [1.24, 1.24, 3.1, 5.3, 6.8], "log10_prefactor": 16.2}]}, {"dose": "H2", "sum": "3/2 H2(g) → 3 H*", "steps": [{"step": "H2(g) → H2*", "times": "3/2", "rev-vdW-DF2": [-0.4, 0.0, 5.8, 5.7, 5.7], "r²SCAN+rVV10": [-0.49, 0.0, 5.8, 5.7, 5.7], "optB88-vdW": [-0.35, 0.0, 5.8, 5.7, 5.7], "RPBE": [-0.21, 0.0, 5.8, 5.7, 5.7]}, {"step": "H2* → 2 H*, with no saddle by assumption", "times": "3/2", "note": "Many starts of H2* fell apart as they relaxed on the learned potential PET-MAD, so the simulation lets it split and rejoin with no saddle, beside any path that has one. DFT didn't test that.", "reaction_energy_eV": {"rev-vdW-DF2": -1.01, "r²SCAN+rVV10": -1.13, "optB88-vdW": -0.99, "RPBE": -0.95}}]}]}, "competing_reactions": {"fastest_steps_of_each_reactant_and_ligand": {"MoOCl3*": [{"step": "MoOCl3* → MoOCl2* + Cl*, with no saddle by assumption", "values": "as above"}, {"step": "MoOCl3* → MoOCl2* + Cl*", "rev-vdW-DF2": [-0.36, 0.2, 10.3, 10.6, 10.9], "r²SCAN+rVV10": [-0.29, 0.24, 9.9, 10.3, 10.6], "optB88-vdW": [-0.4, 0.18, 10.5, 10.9, 11.1], "RPBE": [-0.56, 0.17, 10.6, 10.9, 11.1], "bonds_at_the_saddle": "Mo–Cl 3.12 Å", "log10_prefactor": 12.4}, {"step": "MoOCl3* → MoCl3* + O*", "note": "In DFT further bonds parted beyond its top.", "rev-vdW-DF2": [0.12, 0.57, 6.6, 7.6, 8.4], "r²SCAN+rVV10": [0.18, 0.62, 6.0, 7.2, 8.0], "optB88-vdW": [0.08, 0.53, 7.0, 8.0, 8.7], "RPBE": [-0.21, 0.46, 7.8, 8.6, 9.2], "bonds_at_the_saddle": "Mo–O 2.72 Å", "log10_prefactor": 12.6}, {"step": "MoOCl3* → MoOCl3(g)", "rev-vdW-DF2": [5.36, 5.36, -37.1, -27.3, -20.4], "r²SCAN+rVV10": [5.81, 5.81, -41.9, -31.3, -23.8], "optB88-vdW": [5.28, 5.28, -36.2, -26.6, -19.8], "RPBE": [3.18, 3.18, -13.8, -8.1, -4.1], "log10_prefactor": 19.8}], "O2*": [{"step": "O2* → 2 O*", "rev-vdW-DF2": [-6.85, 0.08, 11.6, 11.7, 11.8], "r²SCAN+rVV10": [-7.38, 0.05, 11.9, 12.0, 12.1], "optB88-vdW": [-6.89, 0.08, 11.6, 11.8, 11.9], "RPBE": [-6.29, 0.14, 11.0, 11.2, 11.4], "bonds_at_the_saddle": "O–O 1.30 Å", "log10_prefactor": 12.4}, {"step": "O2* → O2(g)", "values": "as above"}], "H2*": [{"step": "H2* → 2 H*", "rev-vdW-DF2": [-1.01, 0.07, 12.9, 12.9, 13.0], "r²SCAN+rVV10": [-1.13, 0.05, 13.0, 13.1, 13.1], "optB88-vdW": [-0.99, 0.09, 12.7, 12.8, 12.8], "RPBE": [-0.95, 0.07, 12.9, 12.9, 12.9], "bonds_at_the_saddle": "H–H 1.02 Å", "log10_prefactor": 13.5}, {"step": "H2* → H2(g)", "rev-vdW-DF2": [0.4, 0.4, 10.5, 11.1, 11.6], "r²SCAN+rVV10": [0.49, 0.49, 9.5, 10.3, 10.9], "optB88-vdW": [0.35, 0.35, 11.0, 11.6, 11.9], "RPBE": [0.21, 0.21, 12.6, 12.8, 13.0], "log10_prefactor": 14.7}]}, "the_precursor_alone": {"about": "One dose and purge of the precursor on the clean face at 400 °C, in rev-vdW-DF2's simulation.", "gases_given_off_less_taken_up_per_nm2": {"MoOCl3(g)": -42000, "MoCl4(g)": 21000, "MoO2Cl2(g)": 21000, "MoOCl4(g)": 1.0, "MoOCl2(g)": 0.3, "MoCl3(g)": 0.089}, "left_on_each_nm2": {"O*": 8.6, "Cl*": 4.0}, "doubt": "For its gases to leave at 400 °C, the model's crowding has to weaken their binding: MoCl4's by at least 3.1 eV, MoO2Cl2's by at least 2.4 eV, MoOCl4's by at least 3.6 eV and MoOCl2's by at least 2.4 eV. On a real face they may stay, or react in another way.", "one_of_its_routes": "MoOCl3(g) → 1/2 MoCl4(g) + 1/2 MoO2Cl2(g)", "steps": [{"step": "MoOCl3(g) → MoOCl3*", "values": "as above"}, {"step": "MoOCl3* → MoOCl2* + Cl*, with no saddle by assumption", "times": "1/2", "values": "as above"}, {"step": "MoOCl3* + Cl* → MoOCl4*", "times": "1/2", "rev-vdW-DF2": [1.06, 1.06, 1.4, 3.3, 4.7], "r²SCAN+rVV10": [1.11, 1.11, 0.9, 3.0, 4.4], "optB88-vdW": [1.06, 1.06, 1.3, 3.3, 4.7], "RPBE": [0.89, 0.89, 3.2, 4.9, 6.0], "bonds_at_the_saddle": "Mo–Cl 2.58 Å", "log10_prefactor": 12.7}, {"step": "MoOCl4* → MoCl4* + O*", "times": "1/2", "note": "In DFT further bonds parted beyond its top.", "rev-vdW-DF2": [-1.16, 0.16, 10.8, 11.0, 11.2], "r²SCAN+rVV10": [-1.18, 0.18, 10.5, 10.8, 11.0], "optB88-vdW": [-1.22, 0.12, 11.1, 11.4, 11.5], "RPBE": [-1.12, 0.12, 11.1, 11.3, 11.5], "bonds_at_the_saddle": "Mo–O 2.56 Å", "log10_prefactor": 12.4}, {"step": "MoCl4* → MoCl4(g)", "times": "1/2", "rev-vdW-DF2": [5.74, 5.74, -42.1, -31.6, -24.3], "r²SCAN+rVV10": [5.91, 5.91, -43.9, -33.1, -25.5], "optB88-vdW": [5.64, 5.64, -41.0, -30.7, -23.5], "RPBE": [3.59, 3.59, -19.2, -12.7, -8.2], "log10_prefactor": 18.9}, {"step": "MoOCl2* + O* → MoO2Cl2*", "times": "1/2", "note": "In DFT further bonds parted beyond its top.", "rev-vdW-DF2": [0.33, 0.62, 5.9, 7.1, 7.9], "r²SCAN+rVV10": [0.31, 0.66, 5.4, 6.7, 7.5], "optB88-vdW": [0.39, 0.61, 6.0, 7.1, 7.9], "RPBE": [0.53, 0.61, 6.0, 7.1, 7.9], "bonds_at_the_saddle": "Mo–O 2.79 Å", "log10_prefactor": 12.5}, {"step": "MoO2Cl2* → MoO2Cl2(g)", "times": "1/2", "rev-vdW-DF2": [4.99, 4.99, -34.5, -25.3, -18.9], "r²SCAN+rVV10": [5.57, 5.57, -40.6, -30.4, -23.3], "optB88-vdW": [4.94, 4.94, -33.9, -24.9, -18.6], "RPBE": [2.88, 2.88, -12.0, -6.7, -3.1], "log10_prefactor": 18.6}]}, "by_thermodynamics": {"about": "Each reactant's most favourable overall reaction by itself or with the film, whatever its rate, among the calculated solids and this network's gases, by rev-vdW-DF2's free energy at 300 °C.", "MoOCl3": {"reaction": "Mo(s) + MoOCl3(g) → 3/2 MoCl2(s) + 1/2 MoO2(s)", "electronic energy, and free energy at 200, 300 and 400 °C with each gas at 1 bar, in eV": {"rev-vdW-DF2": [-2.56, -1.25, -0.99, -0.74], "r²SCAN+rVV10": [-2.8, -1.49, -1.23, -0.97], "optB88-vdW": [-2.76, -1.45, -1.2, -0.94], "RPBE": [-0.93, 0.38, 0.64, 0.9]}, "agreement": "The functionals disagree on the sign at 300 °C, where they differ by up to 1.87 eV, or 184% of its mean size."}, "O2": {"reaction": "Mo(s) + O2(g) → MoO2(s)", "electronic energy, and free energy at 200, 300 and 400 °C with each gas at 1 bar, in eV": {"rev-vdW-DF2": [-6.27, -5.32, -5.13, -4.94], "r²SCAN+rVV10": [-6.48, -5.53, -5.34, -5.15], "optB88-vdW": [-6.56, -5.61, -5.42, -5.23], "RPBE": [-5.19, -4.23, -4.04, -3.86]}, "agreement": "The functionals agree on the sign at 300 °C, where they differ by up to 1.38 eV, or 28% of its mean size."}, "H2": "none"}, "decomposition_in_the_gas": {"method": "Single points in Gaussian bases in our DFT code, on PBE0-D3(BJ) structures, for the single steps that a search with the learned potential OrbMol-v2 found likeliest. Saddles have transition-state theory's rates, and bonds that break without one a ceiling, from rejoining at every collision. The rates are for 10 Pa of the vapour in 100 Pa of N2, and are forward ones alone, so less is lost where the products rejoin. Surfaces, chains and routes of several steps aren't counted, and can be far faster. Against 5 measured rates of silanes' and aluminium alkyls' eliminations at high pressure, the rates were off by a mean factor of 18.1 in ωB97M-V, 19.8 in PBE0-D3(BJ) and 86.0 in r²SCAN-D4. As free-energy barriers, in ωB97M-V, 8 differences between them of over 0.2 eV (0.68 on average) were 29% off, and 100% had the right sign. So ωB97M-V missed our pass mark (tenfold, with differences under 50% off and 85% right in sign). No transition metal's rate was checked, nor the slowing at low pressure. These rates aren't in the simulation.", "MoOCl3": {"fastest_at_400_°C": "MoOCl3 → MoOCl2 + Cl", "doubts": ["Some of these results are doubtful; see the notes after them."], "log10 of a ceiling on the calculated channels' forward rate per second at 200, 300 and 400 °C": {"ωB97M-V": [-18.6, -13.0, -9.1], "PBE0-D3(BJ)": [-19.8, -13.9, -9.9], "r²SCAN-D4": [-22.2, -15.8, -11.4], "ωB97M(2)": [-19.8, -13.9, -9.8], "CCSD(T)": [-18.5, -12.8, -9.0]}, "notes_on_the_results": {"doubts": ["The splitting of Mo2O2Cl6 isn't counted as decomposition. In ωB97M-V, 31.3% of the formula units in 10 Pa are single MoOCl3 at 100 °C, and 100% at 400 °C. The total lacks their reactions with each other, and the oligomers' own channels."]}}, "O2": {"fastest_at_400_°C": "O2 → 2 O", "log10 of a ceiling on the calculated channels' forward rate per second at 200, 300 and 400 °C": {"ωB97M-V": [-48.3, -38.7, -32.0], "PBE0-D3(BJ)": [-49.1, -39.4, -32.5], "r²SCAN-D4": [-51.4, -41.2, -34.1], "ωB97M(2)": [-47.9, -38.4, -31.7], "CCSD(T)": [-45.8, -36.6, -30.2]}}, "H2": {"fastest_at_400_°C": "H2 → 2 H", "log10 of a ceiling on the calculated channels' forward rate per second at 200, 300 and 400 °C": {"ωB97M-V": [-39.8, -31.6, -25.8], "PBE0-D3(BJ)": [-38.0, -30.1, -24.5], "r²SCAN-D4": [-39.4, -31.3, -25.6], "ωB97M(2)": [-39.8, -31.6, -25.8], "CCSD(T)": [-40.2, -31.9, -26.1]}}}}, "simulated_growth": {"about": "Simulated every 25 °C. Growth is the metal's atoms a nm² in the last cycle, and counts from 0.15. It's unlimited, as in chemical vapour deposition, if it's over 30 or if a dose of the precursor by itself still deposits over a quarter as much after 200 to 1,900 s of it, on the shared steps, which lack any traps or routes that this cycle's add. That deposit may then still be changing, by tenfold or more. What one reactant deposits otherwise is named at about that share, and etching is a net loss of the metal. Such rates assume an endless supply of gas. Self-limited growth needn't be saturated, since the cycle may clear the residues that stop a reactant by itself. A window is where growth is self-limited, the metal's share of the deposit is within 9 at.% of the film's, the precursor doesn't go on depositing with its residues, and no foreign solid is named. One is named only if it's favoured at the end of every dose (in unlimited growth, of the precursor's), among the elements and the incomplete set of compounds, nearly all binary, that were calculated. The face also has to hold over one atom a nm² of each of its foreign elements, even if only in whole ligands, so a solid may be favoured within a window too. Of several, the one that gains most for each of its atoms is named, though another may be more stable. All four functionals put every checked deposition from a halide, a carbonyl or RuO4 too far uphill, by about half of its enthalpy's mean size, so a lack of growth, or etching, may be false even where they agree.", "doubt": "MoCl3 or MoCl4 or MoOCl2 leaves as fast as its vapour pressure in the model allows at 50 to 150 and 350 to 375 °C in optB88-vdW. That rate is an upper bound, and the pressure can be several powers of ten off, so any etching, onset or end of growth there is unsure. Near or below the simulated amounts of O*, DFT's layers rebuild the face or react, so their saturation is unsure, and a real face may go on reacting.", "rev-vdW-DF2": {"outcomes": {"50 to 425 °C": "no growth of Mo, with solid MoO2 favoured", "450 to 650 °C": "no growth of Mo"}, "°C": [100, 150, 200, 250, 300, 350, 400], "Mo in a cycle": [0, 0, 0, 0, 0, 0, 0], "Mo from the precursor alone": [0, 0, 0.0059, 0.13, 0.14, 0.14, 0.18], "at_400_°C_where_the_cycles_give_no_growth": {"left_on_each_nm2": {"O*": 14}}}, "r²SCAN+rVV10": {"outcomes": {"50 to 425 °C": "no growth of Mo, with solid MoO2 favoured", "450 to 650 °C": "no growth of Mo"}, "°C": [100, 150, 200, 250, 300, 350, 400], "Mo in a cycle": [0, 0, 0, 0, 0, 0, 0], "Mo from the precursor alone": [0, 0, 0, 0, 0, 0, 0], "at_400_°C_where_the_cycles_give_no_growth": {"left_on_each_nm2": {"O*": 14}}}, "optB88-vdW": {"outcomes": {"50 to 500 °C": "no growth of Mo, with solid MoO2 favoured", "525 to 650 °C": "no growth of Mo"}, "°C": [100, 150, 200, 250, 300, 350, 400], "Mo in a cycle": [0, 0, 0, 0, 0, 0, 0], "Mo from the precursor alone": [0, 0.0054, 0.0056, 0.067, 0.069, 0.081, 0.076], "at_400_°C_where_the_cycles_give_no_growth": {"left_on_each_nm2": {"O*": 14}}}, "RPBE": {"outcomes": {"50 to 375 °C": "no growth of Mo, with solid Mo4O11 favoured", "400 to 475 °C": "no growth of Mo", "500 to 650 °C": "etching"}, "°C": [100, 150, 200, 250, 300, 350, 400], "Mo in a cycle": [0, 0, 0, 0, 0, 0, 0], "Mo from the precursor alone": [0, 0, 0, 0, 0, 0, -2.0], "at_400_°C_where_the_cycles_give_no_growth": {"left_on_each_nm2": {"O*": 14}}}, "rev-vdW-DF2, if every adsorbate crowds every other": {"50 to 650 °C": "no growth of Mo, with solid MoO2 favoured"}, "rev-vdW-DF2, if a metal atom can join or leave the film with one halogen, as at a kink": {"50 to 425 °C": "no growth of Mo, with solid MoO2 favoured", "450 to 650 °C": "no growth of Mo"}}, "one_simulated_cycle": {"about": "Cycle 3 of rev-vdW-DF2's simulation at 400 °C, on each nm². Only the largest amounts are given.", "doses": [{"dose": "MoOCl3", "gases_given_off_less_taken_up": {"MoOCl3(g)": -0.081, "MoCl4(g)": 0.039, "MoO2Cl2(g)": 0.038}, "left_after_its_purge": {"O*": 14}}, {"dose": "O2", "gases_given_off_less_taken_up": {"O2(g)": -0.55}, "left_after_its_purge": {"O*": 15}}, {"dose": "H2", "gases_given_off_less_taken_up": {"H2(g)": -1.1, "H2O(g)": 1.1}, "left_after_its_purge": {"O*": 14}}]}, "simulated_window_up_to_400_°C": {"rev-vdW-DF2": "none", "r²SCAN+rVV10": "none", "optB88-vdW": "none", "RPBE": "none", "agreement": "No functional has one.", "rev-vdW-DF2, if every adsorbate crowds every other": "none", "rev-vdW-DF2, if the steps whose tops weren't found have no barrier": "none", "rev-vdW-DF2, if a metal atom can join or leave the film with one halogen, as at a kink": "none"}}